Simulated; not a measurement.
{"formula": "Al7BN8", "space_group": "Cm", "property": "a dopant's or impurity's charge states, levels and formation energy", "of": {"defect": "Re on Al's site", "site": ["Al", "4b", 0.3422, 0.2447, 0.1726]}, "series": ["Guests on Al's site in Al7BN8 (Cm)", "Re on Al's site in different crystals"], "results": {"r²SCAN": {"method": {"name": "r²SCAN supercell at one k-point, searched from several starting structures in PBEsol, corrected for its size, and set against HSE06's band edges, with the energies of the states that are stable or nearly so from a larger supercell of 240 atoms", "program": "VASP 6.6.1 for the supercells and the alignment of the band edges, and our DFT code for the host's permittivities, gap in HSE06 and competing phases, with our own scripts for the search, the relaxations and the size correction", "known_error": "As it's run here, against 33 measured levels of 4d and 5d metals on a site (21 in Si or Ge), this method was 0.18 eV off on average, or 14% of the gap (35% at worst), and mostly too high, where guessing mid-gap is 26% off. Any that it didn't find in the gap (5) count as at its edge. That passed our mark. The tests of the method as it's run here weren't blind: the calculation, and our rules for which values count, were refined after results on those cases had been seen, though nothing was fitted to them. Formation energies were checked only for 8 interstitial 3d metals in Si, and were 0.43 eV (16%) from measured ones on average, and mostly too low.", "formation_energies": "They are VASP's, all lowered by 0.18 eV, which is our DFT code's difference from it on single points at a charge of +1, each with its own elements. That is because VASP's PAW files here are lighter. At a charge of +4 the shifted energy still lies about 0.31 eV above our DFT code's."}, "values": {"host_band_gap_in_HSE06_eV": 5.08, "stable_charges": [4, 3, 2, 1, 0, -1, -2, -3], "transition_levels": [{"charges": "+4/+3", "above_valence_band_eV": 0.67, "below_conduction_band_eV": 4.41}, {"charges": "+3/+2", "above_valence_band_eV": 1.51, "below_conduction_band_eV": 3.58}, {"charges": "+2/+1", "above_valence_band_eV": 2.51, "below_conduction_band_eV": 2.58}, {"charges": "+1/0", "above_valence_band_eV": 3.17, "below_conduction_band_eV": 1.92}, {"charges": "0/-1", "above_valence_band_eV": 3.5, "below_conduction_band_eV": 1.58}, {"charges": "-1/-2", "above_valence_band_eV": 4.39, "below_conduction_band_eV": 0.7}, {"charges": "-2/-3", "above_valence_band_eV": 5.0, "below_conduction_band_eV": 0.08}], "formation_energy_with_fermi_level_at_valence_band_top_eV": {"+4": -3.42, "+3": -2.75, "+2": -1.24, "+1": 1.26, "0": 4.43, "-1": 7.93, "-2": 12.32, "-3": 17.32, "-4": 23.05}, "formation_energy_with_fermi_level_in_mid_gap_eV": 3.81, "growth_for_these_energies": {"favours_the_defect": "most", "chemical_potentials_from_elements_at_0_K_eV": {"Re": 0.0, "Al": -2.23}, "in_equilibrium_with": ["the phases into which the crystal would decompose, in its place", "N₂ gas at 1000 K and 1 bar", "elemental Re", "solid AlN from the Materials Project"]}, "unpaired_electrons": {"+4": 0, "+3": 1, "+2": 2, "+1": 1, "0": null, "-1": 3, "-2": null, "-3": null}, "capture_of_a_carrier": {"charge_before": 2, "captures": "electron", "zero_phonon_line_eV": 2.58, "relaxation_energy_eV": 1.06, "mean_phonon_energy_meV": 60, "huang_rhys_factor": 17.6, "classical_barrier_to_nonradiative_capture_eV": 0.55, "emission_peak_if_radiative_eV": 1.52, "emission_width_at_300_K_eV": 0.66}}, "bader_charges": {"method": "Bader's partition of r²SCAN's density in our DFT code, on VASP's structures and spins, in units of e. They are usually much smaller than formal charges.", "by_the_cell's_charge": {"+4": {"guest": 2.4, "atom_that_it_replaces": 2.5, "nearest_neighbours": [{"element": "N", "count": 4, "mean_charge": -1.72, "in_the_perfect_crystal": -2.45}]}, "+3": {"guest": 2.18, "atom_that_it_replaces": 2.5, "nearest_neighbours": [{"element": "N", "count": 4, "mean_charge": -1.84, "in_the_perfect_crystal": -2.45}]}, "+2": {"guest": 1.94, "atom_that_it_replaces": 2.5, "nearest_neighbours": [{"element": "N", "count": 4, "mean_charge": -1.95, "in_the_perfect_crystal": -2.45}]}, "+1": {"guest": 1.59, "atom_that_it_replaces": 2.5, "nearest_neighbours": [{"element": "N", "count": 4, "mean_charge": -2.06, "in_the_perfect_crystal": -2.45}]}, "0": {"guest": 1.2, "atom_that_it_replaces": 2.5, "nearest_neighbours": [{"element": "N", "count": 4, "mean_charge": -2.15, "in_the_perfect_crystal": -2.45}]}, "−1": {"guest": 0.77, "atom_that_it_replaces": 2.5, "nearest_neighbours": [{"element": "N", "count": 4, "mean_charge": -2.23, "in_the_perfect_crystal": -2.45}]}, "−2": {"guest": 0.18, "atom_that_it_replaces": 2.5, "nearest_neighbours": [{"element": "N", "count": 4, "mean_charge": -2.26, "in_the_perfect_crystal": -2.45}]}, "−3": {"guest": -0.39, "atom_that_it_replaces": 2.5, "nearest_neighbours": [{"element": "Al", "count": 2, "mean_charge": 2.49, "in_the_perfect_crystal": 2.5}, {"element": "N", "count": 5, "mean_charge": -2.33, "in_the_perfect_crystal": -2.46}]}}}, "second_code": {"method": "Our DFT code repeated the stable states in r²SCAN as single points on VASP's structures and spins, with its own PAW files and its own energies of the elements. It then searched each for a lower electronic state, with the spin free and the atoms held. The structures, the band edges, any change in a larger supercell and any hydrogen-like estimate are taken from the first calculation, so those aren't checked.", "levels_above_valence_band": {"(+4/+3)": {"VASP_eV": 0.67, "dft_eV": 0.78}, "(+3/+2)": {"VASP_eV": 1.51, "dft_eV": 1.6, "difference_as_percent_of_the_gap": 1.8}, "(+2/+1)": {"VASP_eV": 2.51, "dft_eV": 2.62}, "(+1/0)": {"VASP_eV": 3.17, "dft_eV": 3.21, "difference_as_percent_of_the_gap": 1.0}, "(0/−1)": {"VASP_eV": 3.5, "dft_eV": 3.5, "difference_as_percent_of_the_gap": -0.1}, "(−1/−2)": {"VASP_eV": 4.39, "dft_eV": 4.4, "difference_as_percent_of_the_gap": 0.2}, "(−2/−3)": {"VASP_eV": 5.0, "dft_eV": 5.03, "difference_as_percent_of_the_gap": 0.6}}, "formation_energy_from_the_elements_in_mid_gap": {"VASP_eV": 6.21, "dft_eV": 6.03, "difference_as_percent": -2.9}, "search_by_charge": {"+4": "It found no state more than 0.05 eV lower.", "+3": "It found no state more than 0.05 eV lower.", "+2": "It found no state more than 0.05 eV lower.", "+1": "It found no state more than 0.05 eV lower.", "0": "It found no state more than 0.05 eV lower.", "−1": "It found no state more than 0.05 eV lower.", "−2": "It found no state more than 0.05 eV lower.", "−3": "It found no state more than 0.05 eV lower."}}, "g0w0": {"method": "Our DFT code ran G₀W₀ from r²SCAN, without spin–orbit coupling, on the host's own cell, with a k-mesh of 3×3×3, and on the defect's closed shells, with the supercell's 96 sites and one k-point. A closed shell's quasiparticle gives the level with the atoms held, and our own code corrects that for the cell's size, taking its charge as a point. VASP's energy of the relaxation that follows is added where an electron leaves, and subtracted where one arrives. A level that takes several electrons at once is the mean of its steps. These levels weren't converged in the cell's size or checked against measurements, and a d or f level can depend strongly on the functional from which G₀W₀ starts.", "host's_gap_eV": 5.84, "levels": {"(+4/+3)": {"r²SCAN's_level_as_percent_of_HSE06's_gap": 13, "G₀W₀'s_level_above_its_valence_band_eV": 0.81, "as_percent_of_its_gap": 14, "steps": [{"from_charge": 4, "to_charge": 3, "G₀W₀'s_level_with_the_atoms_held_eV": 1.4, "r²SCAN's_relaxation_energy_eV": 0.69, "change_in_a_larger_supercell_eV": 0.1}]}, "(+1/0)": {"r²SCAN's_level_as_percent_of_HSE06's_gap": 62, "G₀W₀'s_level_above_its_valence_band_eV": 3.46, "as_percent_of_its_gap": 59, "steps": [{"from_charge": 0, "to_charge": 1, "G₀W₀'s_level_with_the_atoms_held_eV": 2.73, "r²SCAN's_relaxation_energy_eV": 0.72, "change_in_a_larger_supercell_eV": 0.01}]}}}}, "HSE06": {"method": {"name": "HSE06 supercell at one k-point, with the atoms relaxed from where r²SCAN left them after a search in PBEsol, and also from where the other hybrid did, and corrected for its size, with r²SCAN's changes of energy in a larger supercell of 240 atoms", "program": "Our DFT code, after the semilocal runs in VASP 6.6.1, with our own scripts for the search, the relaxations and the size correction", "known_error": "As it's run here, against 33 measured levels of 4d and 5d metals on a site (21 in Si or Ge), this method was 0.12 eV off on average, or 10% of the gap (32% at worst), and mostly too high, where guessing mid-gap is 26% off. Any that it didn't find in the gap (6) count as at its edge. That passed our mark. The tests of the method as it's run here weren't blind: the calculation, and our rules for which values count, were refined after results on those cases had been seen, though nothing was fitted to them."}, "values": {"host_band_gap_eV": 5.04, "stable_charges": [4, 3, 2, 1, 0, -1, -2, -3], "transition_levels": [{"charges": "+4/+3", "above_valence_band_eV": 0.54, "below_conduction_band_eV": 4.51}, {"charges": "+3/+2", "above_valence_band_eV": 1.4, "below_conduction_band_eV": 3.65}, {"charges": "+2/+1", "above_valence_band_eV": 2.4, "below_conduction_band_eV": 2.64}, {"charges": "+1/0", "above_valence_band_eV": 3.05, "below_conduction_band_eV": 2.0}, {"charges": "0/-1", "above_valence_band_eV": 3.41, "below_conduction_band_eV": 1.63}, {"charges": "-1/-2", "above_valence_band_eV": 4.25, "below_conduction_band_eV": 0.8}, {"charges": "-2/-3", "above_valence_band_eV": 4.95, "below_conduction_band_eV": 0.09}]}}, "DD-RSH-CAM": {"method": {"name": "DD-RSH-CAM supercell at one k-point, with the atoms relaxed from where r²SCAN left them after a search in PBEsol, and also from where the other hybrid did, and corrected for its size, with r²SCAN's changes of energy in a larger supercell of 240 atoms", "program": "Our DFT code, after the semilocal runs in VASP 6.6.1, with our own scripts for the search, the relaxations and the size correction", "known_error": "As it's run here, against 31 measured levels of 4d and 5d metals on a site (21 in Si or Ge), this method was 0.17 eV off on average, or 13% of the gap (32% at worst), and mostly too high, where guessing mid-gap is 25% off. Any that it didn't find in the gap (6) count as at its edge. That passed our mark. It gave no value for 2 more. The tests of the method as it's run here weren't blind: the calculation, and our rules for which values count, were refined after results on those cases had been seen, though nothing was fitted to them."}, "values": {"host_band_gap_eV": 5.89, "stable_charges": [4, 3, 2, 1, 0, -1, -2, -3], "transition_levels": [{"charges": "+4/+3", "above_valence_band_eV": 0.92, "below_conduction_band_eV": 4.97}, {"charges": "+3/+2", "above_valence_band_eV": 1.82, "below_conduction_band_eV": 4.08}, {"charges": "+2/+1", "above_valence_band_eV": 3.08, "below_conduction_band_eV": 2.81}, {"charges": "+1/0", "above_valence_band_eV": 3.61, "below_conduction_band_eV": 2.28}, {"charges": "0/-1", "above_valence_band_eV": 3.89, "below_conduction_band_eV": 2.0}, {"charges": "-1/-2", "above_valence_band_eV": 4.88, "below_conduction_band_eV": 1.02}, {"charges": "-2/-3", "above_valence_band_eV": 5.48, "below_conduction_band_eV": 0.41}], "capture_of_a_carrier": {"charge_before": 1, "captures": "hole", "zero_phonon_line_eV": 3.08, "relaxation_energy_eV": 1.21, "mean_phonon_energy_meV": 68, "huang_rhys_factor": 17.8, "classical_barrier_to_nonradiative_capture_eV": 0.73, "emission_peak_if_radiative_eV": 1.88, "emission_width_at_300_K_eV": 0.72}}}}, "formation_energy_from_the_elements_in_mid_gap": {"about": "The guest comes from its element at 0 K, and any atom that it replaces returns to its own, so no compound limits their chemical potentials. The Fermi level is in the middle of HSE06's gap, and each method has its own lowest charge there. The elements have r²SCAN's structures and magnetic orders in each method, but for weak moments and moves worth under 0.05 eV, and any change that r²SCAN found in a larger supercell is added in each, except as the notes on HSE06 say. Unless it's noted otherwise, the r²SCAN and rev-vdW-DF2 values are VASP's, shifted by our DFT code's difference from it on single points in r²SCAN. The HSE06 value comes from the same code and supercells as its levels, with no dispersion forces. The rev-vdW-DF2 value comes from single points in VASP on r²SCAN's structures and spins, at each charge within 0.5 eV of the lowest in r²SCAN. HSE06's and rev-vdW-DF2's formation energies haven't been checked against measurements. HSE06's value rests on elemental Re, and a hybrid is poorly suited to a metal with partly filled d bands.", "r²SCAN": {"program": "VASP, shifted towards our DFT code", "charge": 1, "energy_eV": 6.03}, "HSE06": {"program": "our DFT code", "charge": 1, "energy_eV": 5.91, "by_charge_with_fermi_level_at_valence_band_top_eV": {"+4": -0.95, "+3": -0.41, "+2": 0.99, "+1": 3.39, "0": 6.44, "−1": 9.85, "−2": 14.1, "−3": 19.05}}, "rev-vdW-DF2": {"program": "VASP, shifted towards our DFT code", "charge": 1, "energy_eV": 6.08}, "agreement": {"on_the_sign": "they agree", "spread_eV": 0.17, "spread_as_percent_of_the_mean_size": 3}}, "explaining_quantities": {"about": "These are for the first supercell, and the charges that came out stable, except those whose energy is only an estimate. Each functional relaxes from the last one's structure, and stops once it's predicted to gain under 8 meV more (16 in r²SCAN, after its first step), so distances may be a few hundredths of an Å off its own minimum, or still the last one's. One k-point can split bonds that should be equal, by as much as 6% for a soft centre in a narrow gap, and so a splitting of that size doesn't show a real distortion. A guest's move off its site may be false too. Orbitals are Kohn–Sham ones at the supercell's one k-point, which misses the band edges, and count from that functional's own valence-band top with no correction for the cell's charge, so they aren't transition levels. The nearest atoms needn't all be bonded.", "host_band_edges_on_r²SCAN's_structure_with_the_mean_potentials_aligned": {"r²SCAN": {"valence_band_top_eV": 0.0, "conduction_band_bottom_eV": 4.35}, "HSE06": {"valence_band_top_eV": -0.65, "conduction_band_bottom_eV": 4.43}}, "host_static_permittivity_in_r²SCAN_principal_values": [8.9, 9.5, 9.6], "r²SCAN": {"moments_and_shares": "within VASP's atomic spheres", "nearest_atoms_of_the_replaced_atom_Å": {"N": [1.85, 1.88, 1.93, 1.93]}, "by_charge": {"+4": {"nearest_atoms_Å": {"N": [1.78, 1.78, 1.86, 1.86]}, "guest_off_its_site_Å": 0.12, "largest_move_of_a_host_atom_Å": 0.5, "the_cell's_moment_μB": 0, "highest_filled_orbital": {"eV": -0.34, "percent_on_the_guest": 0}, "lowest_empty_orbital": {"eV": 1.29, "percent_on_the_guest": 64}}, "+3": {"nearest_atoms_Å": {"N": [1.82, 1.83, 1.9, 1.93]}, "guest_off_its_site_Å": 0.13, "largest_move_of_a_host_atom_Å": 0.49, "the_cell's_moment_μB": 1, "moment_on_the_guest_μB": 0.74, "highest_filled_orbital": {"eV": 1.09, "percent_on_the_guest": 64}, "lowest_empty_orbital": {"eV": 1.86, "percent_on_the_guest": 64}}, "+2": {"nearest_atoms_Å": {"N": [1.85, 1.91, 1.95, 2.0]}, "guest_off_its_site_Å": 0.19, "largest_move_of_a_host_atom_Å": 0.47, "the_cell's_moment_μB": 2, "moment_on_the_guest_μB": 1.46, "highest_filled_orbital": {"eV": 1.37, "percent_on_the_guest": 64}, "lowest_empty_orbital": {"eV": 2.87, "percent_on_the_guest": 74}}, "+1": {"nearest_atoms_Å": {"N": [1.97, 1.99, 2.02, 2.05]}, "guest_off_its_site_Å": 0.2, "the_cell's_moment_μB": 1, "moment_on_the_guest_μB": 0.8, "highest_filled_orbital": {"eV": 1.85, "percent_on_the_guest": 75}, "lowest_empty_orbital": {"eV": 2.84, "percent_on_the_guest": 77}}, "0": {"is_settled": false, "nearest_atoms_Å": {"N": [1.95, 2.05, 2.08, 2.15]}, "guest_off_its_site_Å": 0.33, "largest_move_of_a_host_atom_Å": 0.21, "the_cell's_moment_μB": 0, "highest_filled_orbital": {"eV": 2.44, "percent_on_the_guest": 77}, "lowest_empty_orbital": {"eV": 3.5, "percent_on_the_guest": 64}}, "-1": {"nearest_atoms_Å": {"N": [2.07, 2.09, 2.1, 2.15]}, "guest_off_its_site_Å": 0.31, "largest_move_of_a_host_atom_Å": 0.32, "the_cell's_moment_μB": 3, "moment_on_the_guest_μB": 2.12, "highest_filled_orbital": {"eV": 2.27, "percent_on_the_guest": 70}, "lowest_empty_orbital": {"eV": 3.72, "percent_on_the_guest": 77}}, "-2": {"is_settled": false, "nearest_atoms_Å": {"N": [2.06, 2.1, 2.24]}, "guest_off_its_site_Å": 0.46, "largest_move_of_a_host_atom_Å": 0.36, "the_cell's_moment_μB": 2, "moment_on_the_guest_μB": 1.64, "highest_filled_orbital": {"eV": 2.75, "percent_on_the_guest": 64}, "lowest_empty_orbital": {"eV": 3.85, "percent_on_the_guest": 77}}, "-3": {"is_settled": false, "nearest_atoms_Å": {"N": [2.15, 2.18, 2.22, 2.35, 2.5], "Al": [2.51, 2.55, 2.64]}, "guest_off_its_site_Å": 0.59, "largest_move_of_a_host_atom_Å": 0.45, "the_cell's_moment_μB": 1, "moment_on_the_guest_μB": 0.81, "highest_filled_orbital": {"eV": 3.08, "percent_on_the_guest": 76}, "lowest_empty_orbital": {"eV": 4.37, "percent_on_the_guest": 76}}}}, "HSE06": {"moments_and_shares": "Hirshfeld's and Voronoi's, in our DFT code", "nearest_atoms_of_the_replaced_atom_Å": {"N": [1.85, 1.88, 1.93, 1.93]}, "by_charge": {"+4": {"nearest_atoms_Å": {"N": [1.76, 1.76, 1.84, 1.84]}, "guest_off_its_site_Å": 0.13, "largest_move_of_a_host_atom_Å": 0.5, "the_cell's_moment_μB": 0, "highest_filled_orbital": {"eV": -0.35, "percent_on_the_guest": 0}, "lowest_empty_orbital": {"eV": 2.33, "percent_on_the_guest": 46}}, "+3": {"nearest_atoms_Å": {"N": [1.8, 1.81, 1.88, 1.91]}, "guest_off_its_site_Å": 0.14, "largest_move_of_a_host_atom_Å": 0.49, "the_cell's_moment_μB": 1, "moment_on_the_guest_μB": 0.65, "highest_filled_orbital": {"eV": 1.1, "percent_on_the_guest": 45}, "lowest_empty_orbital": {"eV": 2.92, "percent_on_the_guest": 45}}, "+2": {"nearest_atoms_Å": {"N": [1.83, 1.88, 1.94, 1.99]}, "guest_off_its_site_Å": 0.21, "largest_move_of_a_host_atom_Å": 0.47, "the_cell's_moment_μB": 2, "moment_on_the_guest_μB": 1.32, "highest_filled_orbital": {"eV": 1.45, "percent_on_the_guest": 44}, "lowest_empty_orbital": {"eV": 3.92, "percent_on_the_guest": 51}}, "+1": {"nearest_atoms_Å": {"N": [1.94, 1.96, 1.99, 2.03]}, "guest_off_its_site_Å": 0.21, "largest_move_of_a_host_atom_Å": 0.12, "the_cell's_moment_μB": 1, "moment_on_the_guest_μB": 0.72, "highest_filled_orbital": {"eV": 1.86, "percent_on_the_guest": 55}, "lowest_empty_orbital": {"eV": 3.98, "percent_on_the_guest": 55}}, "0": {"nearest_atoms_Å": {"N": [1.94, 2.04, 2.06, 2.13]}, "guest_off_its_site_Å": 0.34, "largest_move_of_a_host_atom_Å": 0.19, "the_cell's_moment_μB": 0, "highest_filled_orbital": {"eV": 2.49, "percent_on_the_guest": 57}, "lowest_empty_orbital": {"eV": 4.44, "percent_on_the_guest": 36}}, "-1": {"nearest_atoms_Å": {"N": [2.06, 2.07, 2.08, 2.14]}, "guest_off_its_site_Å": 0.32, "largest_move_of_a_host_atom_Å": 0.31, "the_cell's_moment_μB": 3, "moment_on_the_guest_μB": 2.02, "highest_filled_orbital": {"eV": 2.38, "percent_on_the_guest": 43}, "lowest_empty_orbital": {"eV": 4.62, "percent_on_the_guest": 41}}, "-2": {"nearest_atoms_Å": {"N": [2.05, 2.08, 2.18, 2.22]}, "guest_off_its_site_Å": 0.46, "largest_move_of_a_host_atom_Å": 0.35, "the_cell's_moment_μB": 2, "moment_on_the_guest_μB": 1.49, "highest_filled_orbital": {"eV": 2.86, "percent_on_the_guest": 40}, "lowest_empty_orbital": {"eV": 4.91, "percent_on_the_guest": 51}}, "-3": {"nearest_atoms_Å": {"N": [2.13, 2.16, 2.19, 2.32, 2.49], "Al": [2.51, 2.55, 2.63]}, "guest_off_its_site_Å": 0.58, "largest_move_of_a_host_atom_Å": 0.42, "the_cell's_moment_μB": 1, "moment_on_the_guest_μB": 0.76, "highest_filled_orbital": {"eV": 3.23, "percent_on_the_guest": 55}, "lowest_empty_orbital": {"eV": 5.46, "percent_on_the_guest": 48}}}}, "DD-RSH-CAM": {"moments_and_shares": "Hirshfeld's and Voronoi's, in our DFT code", "nearest_atoms_of_the_replaced_atom_Å": {"N": [1.85, 1.88, 1.93, 1.93]}, "by_charge": {"+4": {"nearest_atoms_Å": {"N": [1.75, 1.75, 1.84, 1.84]}, "guest_off_its_site_Å": 0.13, "largest_move_of_a_host_atom_Å": 0.51, "the_cell's_moment_μB": 0, "highest_filled_orbital": {"eV": -0.37, "percent_on_the_guest": 0}, "lowest_empty_orbital": {"eV": 3.28, "percent_on_the_guest": 46}}, "+3": {"nearest_atoms_Å": {"N": [1.79, 1.8, 1.88, 1.9]}, "guest_off_its_site_Å": 0.14, "largest_move_of_a_host_atom_Å": 0.5, "the_cell's_moment_μB": 1, "moment_on_the_guest_μB": 0.69, "highest_filled_orbital": {"eV": 0.93, "percent_on_the_guest": 43}, "lowest_empty_orbital": {"eV": 3.83, "percent_on_the_guest": 44}}, "+2": {"nearest_atoms_Å": {"N": [1.82, 1.88, 1.94, 1.99]}, "guest_off_its_site_Å": 0.21, "largest_move_of_a_host_atom_Å": 0.47, "the_cell's_moment_μB": 2, "moment_on_the_guest_μB": 1.37, "highest_filled_orbital": {"eV": 1.33, "percent_on_the_guest": 41}, "lowest_empty_orbital": {"eV": 5.03, "percent_on_the_guest": 50}}, "+1": {"nearest_atoms_Å": {"N": [1.94, 1.96, 1.99, 2.03]}, "guest_off_its_site_Å": 0.2, "largest_move_of_a_host_atom_Å": 0.11, "the_cell's_moment_μB": 1, "moment_on_the_guest_μB": 0.75, "highest_filled_orbital": {"eV": 1.85, "percent_on_the_guest": 56}, "lowest_empty_orbital": {"eV": 5.08, "percent_on_the_guest": 55}}, "0": {"nearest_atoms_Å": {"N": [1.94, 2.04, 2.06, 2.13]}, "guest_off_its_site_Å": 0.31, "largest_move_of_a_host_atom_Å": 0.19, "the_cell's_moment_μB": 0, "highest_filled_orbital": {"eV": 2.49, "percent_on_the_guest": 58}, "lowest_empty_orbital": {"eV": 5.46, "percent_on_the_guest": 36}}, "-1": {"nearest_atoms_Å": {"N": [2.06, 2.07, 2.08, 2.14]}, "guest_off_its_site_Å": 0.31, "largest_move_of_a_host_atom_Å": 0.31, "the_cell's_moment_μB": 3, "moment_on_the_guest_μB": 2.12, "highest_filled_orbital": {"eV": 2.61, "percent_on_the_guest": 43}, "lowest_empty_orbital": {"eV": 5.68, "percent_on_the_guest": 41}}, "-2": {"nearest_atoms_Å": {"N": [2.05, 2.08, 2.19, 2.23]}, "guest_off_its_site_Å": 0.46, "largest_move_of_a_host_atom_Å": 0.35, "the_cell's_moment_μB": 2, "moment_on_the_guest_μB": 1.57, "highest_filled_orbital": {"eV": 3.05, "percent_on_the_guest": 38}, "lowest_empty_orbital": {"eV": 6.06, "percent_on_the_guest": 48}}, "-3": {"nearest_atoms_Å": {"N": [2.06, 2.07, 2.3, 2.35], "Al": [2.57]}, "guest_off_its_site_Å": 0.49, "largest_move_of_a_host_atom_Å": 0.35, "the_cell's_moment_μB": 3, "moment_on_the_guest_μB": 2.17, "highest_filled_orbital": {"eV": 3.34, "percent_on_the_guest": 48}, "lowest_empty_orbital": {"eV": 6.43, "percent_on_the_guest": 41}}}}}, "structure": {"host": {"relaxed_in": "r²SCAN", "relaxed_by": "our DFT code", "cell": {"a": 9.766, "b": 6.092, "c": 7.183, "beta": 132.7}, "sites": [["Al", "2a", 0, 0, 0], ["Al", "2a", 0.0951, 0, 0.6771], ["Al", "2a", 0.5158, 0, 0.004], ["Al", "4b", 0.2637, 0.2519, 0.5113], ["Al", "4b", 0.3422, 0.2447, 0.1726], ["B", "2a", 0.5887, 0, 0.6741], ["N", "2a", 0.3234, 0, 0.0039], ["N", "2a", 0.4203, 0, 0.671], ["N", "2a", 0.7938, 0, 0.9766], ["N", "2a", 0.9055, 0, 0.6749], ["N", "4b", 0.0727, 0.2707, 0.5221], ["N", "4b", 0.1504, 0.2458, 0.1743]], "starting_structure": "an ordered model of a disordered alloy, made by putting other elements into a structure from the Materials Project or the Crystallography Open Database and relaxing it with the learned potential PET-OMat"}, "defect_in_r²SCAN": {"supercell_vectors_Å": [[9.766, 0.0, 0.005], [4.883, -9.137, 0.003], [-0.018, 0.0, -10.558]], "the_16_nearest_atoms_from_the_guest_by_charge_Å": {"+4": [["N", 0.49, 1.53, -0.78], ["N", 0.59, 0.13, 1.68], ["N", 0.59, -1.52, -0.91], ["N", -1.86, -0.03, -0.01], ["N", 2.95, 0.0, -0.03], ["Al", 2.44, 1.53, -0.91], ["Al", -2.44, 1.58, -1.01], ["Al", -0.11, -3.11, 0.02], ["Al", 2.57, 0.01, 1.77], ["Al", -2.52, -0.05, 1.86], ["Al", -0.12, -1.54, -2.73], ["Al", -0.09, 1.66, 2.67], ["Al", 2.58, -1.56, -0.94], ["Al", -0.1, 3.19, 0.08], ["Al", -2.63, -1.62, -0.98], ["B", -0.27, -1.98, 2.84]], "+3": [["N", 0.62, 0.2, 1.7], ["N", 0.49, 1.58, -0.79], ["N", 0.55, -1.55, -0.95], ["N", -1.92, -0.03, -0.04], ["N", 2.93, 0.0, -0.05], ["Al", 2.39, 1.54, -0.93], ["Al", -2.45, 1.56, -1.0], ["Al", 2.52, 0.03, 1.75], ["Al", -0.13, -3.09, -0.01], ["Al", -2.52, -0.04, 1.81], ["Al", 2.53, -1.55, -0.96], ["Al", -0.1, 1.66, 2.64], ["Al", -0.13, -1.54, -2.73], ["Al", -0.12, 3.17, 0.05], ["Al", -2.64, -1.59, -0.99], ["B", -0.28, -1.96, 2.82]], "+2": [["N", 0.56, 0.17, 1.75], ["N", 0.38, 1.58, -1.0], ["N", 0.5, -1.64, -0.94], ["N", -2.0, -0.07, -0.02], ["N", 2.84, -0.03, -0.04], ["Al", 2.29, 1.51, -0.93], ["Al", 2.44, 0.0, 1.77], ["Al", 2.43, -1.6, -0.94], ["Al", -2.51, 1.5, -0.95], ["Al", -0.17, 3.11, 0.03], ["Al", -0.16, 1.61, 2.66], ["Al", -0.19, -3.11, 0.0], ["Al", -0.19, -1.58, -2.69], ["Al", -2.56, -0.06, 1.8], ["Al", -2.68, -1.6, -0.95], ["B", -0.28, 1.49, -2.93]], "+1": [["N", 0.53, -1.61, -0.99], ["N", 0.37, -0.16, 1.94], ["N", 0.29, 1.61, -1.18], ["N", -2.05, 0.0, -0.03], ["N", 2.72, 0.01, -0.04], ["Al", 2.2, 1.55, -0.97], ["Al", 2.31, -0.01, 1.79], ["Al", 2.42, -1.57, -0.97], ["Al", -0.21, -3.06, -0.03], ["Al", -0.2, 1.56, 2.66], ["B", -0.26, -1.58, 2.66], ["Al", -0.21, -1.54, -2.71], ["Al", -0.21, 3.12, -0.03], ["Al", -2.57, 1.54, -0.95], ["B", -0.27, 1.54, -2.74], ["Al", -2.62, 0.01, 1.77]], "0, not settled": [["N", 0.42, -1.64, -0.98], ["N", 0.24, -0.15, 2.04], ["N", 0.14, 1.7, -1.18], ["N", -2.15, 0.01, -0.01], ["N", 2.62, 0.01, -0.01], ["Al", 2.01, 1.55, -0.92], ["Al", 2.13, 0.01, 1.81], ["Al", 2.29, -1.56, -0.94], ["Al", -0.34, -3.04, 0.0], ["Al", -0.33, -1.52, -2.67], ["B", -0.38, -1.51, 2.7], ["Al", -0.32, 1.56, 2.68], ["B", -0.41, 1.61, -2.67], ["Al", -0.34, 3.14, -0.01], ["Al", -2.67, 1.54, -0.91], ["Al", -2.71, 0.02, 1.76]], "-1": [["N", 0.38, -0.48, 1.98], ["N", -2.08, -0.16, -0.11], ["N", 0.31, 1.49, -1.44], ["N", 0.51, -1.79, -1.09], ["N", 2.73, -0.15, -0.12], ["Al", -0.15, 1.34, 2.42], ["Al", 2.17, 1.39, -1.06], ["Al", -0.16, 2.83, -0.1], ["Al", 2.26, -0.19, 1.71], ["Al", -2.55, 1.37, -1.04], ["Al", 2.34, -1.73, -1.04], ["Al", -2.6, -0.17, 1.67], ["B", -0.22, -1.76, 2.59], ["Al", -0.19, -3.18, -0.12], ["B", -0.24, 1.4, -2.86], ["Al", -0.19, -1.68, -2.76]], "-2, not settled": [["N", 0.27, -0.58, 1.96], ["N", 0.21, 1.43, -1.52], ["N", -2.18, -0.25, -0.15], ["N", 0.34, -1.89, -1.15], ["N", 2.59, -0.23, -0.16], ["Al", -0.3, 1.29, 2.29], ["Al", 2.05, 1.34, -1.1], ["Al", -0.31, 2.67, -0.08], ["Al", 2.12, -0.24, 1.68], ["Al", 2.17, -1.8, -1.07], ["Al", -2.66, 1.28, -1.05], ["Al", -2.7, -0.23, 1.61], ["B", -0.35, -1.83, 2.55], ["B", -0.36, 1.32, -2.91], ["Al", -0.33, -3.26, -0.17], ["Al", -0.33, -1.76, -2.81]], "-3, not settled": [["N", 0.09, -0.6, 2.06], ["N", 0.03, 1.52, -1.57], ["N", 0.19, -1.89, -1.14], ["N", -2.33, -0.26, -0.16], ["N", 2.48, -0.25, -0.16], ["Al", 1.83, 1.33, -1.08], ["Al", 1.9, -0.24, 1.67], ["Al", -0.44, 1.26, 2.27], ["Al", -0.45, 2.66, -0.09], ["Al", 2.02, -1.8, -1.07], ["B", -0.54, -1.83, 2.6], ["Al", -2.78, 1.26, -1.06], ["Al", -2.82, -0.25, 1.6], ["B", -0.54, 1.36, -2.92], ["Al", -0.49, -3.26, -0.16], ["Al", -0.49, -1.75, -2.8]]}}}, "notes": {"on all the methods": ["Charges from +4 to −4 were calculated, in a supercell of 96 atoms whose images lie 9.8 Å apart. There, at one mean-value k-point, away from Γ, VASP relaxed 234 defect structures with PBEsol, and then, with r²SCAN, the best at each charge that the defect held. A relaxation stops, often at its first step in the second functional, once it is predicted to gain under 4 meV more in the first or 8 meV in the second (16 after its first step), and that gain is counted. One that runs out of steps may have up to 50 meV left. The size correction (after Kumagai and Oba) uses a static permittivity of 8.9 to 9.6 by axis. Of the structures in PBEsol, 56 began from random distortions on the reported site, at charges of +4, +3, +2, +1, 0, −1, −2 and −3. Where PBEsol left other forms near the best there, the lowest few were relaxed in r²SCAN too. Last, eight in PBEsol began from the best structure of a nearby charge. That stage found no clearly lower state that is counted. Each of three sites of Al had its own search through the charges. The numbers here are for the site Al5, on which the defect costs least in r²SCAN, to within 0.05 eV, at a charge of 0. Of the five sites that Al has, only three were calculated.", "The levels on the other sites are only for information, and are from r²SCAN's energies in the first supercell, counted from HSE06's valence-band top.", "Only the nearest neighbours are listed, so longer bonds may be left out.", "An element's sites are numbered in the order in which the structure lists them.", "Every value leaves out spin–orbit coupling, which in r²SCAN hardly changes the host's gap. It is strong in the 5d shell of Re, so any level or spin that involves that shell is less sure.", "The host was relaxed with its symmetry kept. On a coarser k-mesh that both codes took, VASP's gap with the supercell's PAW files differs from our DFT code's in HSE06 by −0.005 eV (−0.1%), and in DD-RSH-CAM by −0.019 eV (−0.3%).", "DD-RSH-CAM's share of exact exchange comes from the electronic permittivity in r²SCAN, and wasn't made self-consistent. Fitted to the screening in the random-phase approximation on r²SCAN's bands, its inverse range is 1.45 Å⁻¹.", "The search can still miss a lower structure. In 91 settled defects of a random sample, twelve further random starting structures at each charge that they held lowered the least energy at some Fermi level by over 0.1 eV in 11, in r²SCAN's first supercell. The median of those falls was 0.4 eV (17% of the gap), and the largest 1.9 eV. Counting unstable charges too, 27 of 424 states fell by over 0.1 eV. This record's values include no such further random structures.", "To scale any error here, 0.1 eV is 2% of this crystal's gap in HSE06. The tests and other runs of ours that the methods' notes cite mostly used earlier builds of the programs."], "on r²SCAN": ["Aligned by the mean electrostatic potential, HSE06's valence-band top lies 0.65 eV below r²SCAN's, and its conduction-band bottom 0.08 eV above r²SCAN's, whose gap is 4.35 eV with the supercell's settings. Unless it is said below, a deep level stays put while those edges move, so its depth changes by that edge's shift.", "With r²SCAN, VASP also relaxed the states that are stable or nearly so in a larger supercell, of 240 atoms whose images lie 14.4 Å apart, and corrected them likewise. That changed their energies by −0.22 eV at +4, −0.12 eV at +3, −0.36 eV at +2, −0.03 eV at +1, −0.02 eV at 0, −0.01 eV at −1, +0.02 eV at −2 and +0.04 eV at −3. The results include those changes, while the structures and the relaxation that follows a capture are the first cell's. Any other charge takes the change of the nearest one that was repeated. Counting from the valence-band top, the first cell alone gave (+4/+3) at 0.57 eV; (+3/+2) at 1.75 eV; (+2/+1) at 2.18 eV; (+1/0) at 3.15 eV; (0/−1) at 3.49 eV; (−1/−2) at 4.36 eV; (−2/−3) at 4.98 eV. A still larger cell might move (+3/+2) and (+2/+1) by up to as much again, either way. For the charge +2 the larger cell seems to have fallen into a lower form. Relaxed again in r²SCAN from HSE06's structure, the first cell reaches a like one, 0.27 eV below its earlier state. So at that charge r²SCAN's structure, orbitals and any capture are that form's, as are any single points on it, while its energy is still the larger cell's.", "At a charge of +4, it has 4 N at 1.78 to 1.86 Å, where Al had 4 N at 1.85 to 1.93 Å. At a charge of +3, with one unpaired electron and 79% of the atoms' spin on one Re, it has 4 N at 1.82 to 1.93 Å, where Al had 4 N at 1.85 to 1.93 Å. At a charge of +2, with two unpaired electrons and 81% of the atoms' spin on one Re, it has 4 N at 1.85 to 2.00 Å, where Al had 4 N at 1.85 to 1.93 Å. At a charge of +1, with one unpaired electron and 83% of the atoms' spin on one Re, it has 4 N at 1.97 to 2.05 Å, where Al had 4 N at 1.85 to 1.93 Å. At a charge of 0, it has 4 N at 1.95 to 2.15 Å, where Al had 4 N at 1.85 to 1.93 Å, and lies 0.3 Å off the site.", "These energies put the crystal 135 meV per atom above its competing phases of other formulas, so it is taken as level with them, which narrows the chemical potentials' range or fixes them.", "At a charge of +2 the defect can capture an electron from the conduction-band bottom, which frees 2.58 eV. The atoms then move, by 3.0 amu^½ Å in mass-weighted distance, and give 1.06 eV to phonons, so the emission peaks at 1.52 eV. Of that relaxation, 0.21 eV is the correction for the cell's size, mostly for the ions' polarisation beyond it. The motion and its forces are only those within the cell. By the forces that set off that motion, the phonons' mean energy is 60 meV, and so the Huang–Rhys factor is 18. That makes the band 0.59 eV wide at half its height in the cold, and 0.66 eV at 300 K. The two states' parabolas cross 0.55 eV up, which is the classical barrier to capture without light. Any error in HSE06's gap passes into these energies. Stiff modes rule the phonons' mean energy, so the Huang–Rhys factor is a lower bound. This isn't the light of a transition within Re's own d or f shells, which wasn't calculated. The electron is taken from its band's edge, though by this method it first traps itself in this crystal, by perhaps 0.32 eV, which would lower the zero-phonon line by as much. In our tests of an earlier version of this method in GaN, emission peaks were 0.15 to 0.9 eV too low, or 4 to 26% of its gap.", "Where Re has a partly filled d or f shell, its levels are less sure, since r²SCAN misplaces such a shell. The spin isn't settled, since in the first supercell, with two unpaired electrons the charge of 0 lies only about 0.03 eV higher than with none; and with four unpaired electrons the charge of −2 lies only about 0.10 eV higher than with two; and with three unpaired electrons the charge of −3 lies only about 0.01 eV higher than with one. That near the conduction-band bottom, and at so high a charge, (−2/−3) may not lie in the gap at all, given the error of the correction for the cell's size.", "N₂ is taken as no richer than at 1000 K and 1 bar, and all else is at 0 K. With the Fermi level less than 0.92 eV above the valence-band top its energy is below zero, so it would form until it had pushed the Fermi level back. No growth is in equilibrium with so unstable a crystal. ", "The size correction reaches 3.3 eV in the first supercell, so the energy at a charge of +4, +3, −3 and −4 is less sure. By this method, the last electron at a charge of −3 is bound hardly more deeply, if at all, than one that traps itself in the perfect crystal, which gains perhaps 0.32 eV with its self-interaction avoided. So it may belong or pass to the host, and that charge may not be stable. Its structure at a charge of −1, −2 and −3 isn't described here, and may differ by bonds that are broken or made. HSE06 often makes so wide a gap too narrow, by a few tenths of an eV or, in the widest, by over 2 eV, so levels may lie further from one edge or both than is given, and one just inside the true gap may be missed. The edges' error also passes into the formation energies of charged states, and of those with a shallow or localised carrier.", "The chemical potentials rest on energies at 0 K in r²SCAN, by our DFT code, of the elements, the host and any competing phases, each relaxed within its symmetry and searched for lower magnetic states in small cells. Those phases were picked from lists of known and predicted crystals by earlier calculations and learned potentials' estimates, so one may have been missed. Unmeasured cells that seem to be only the host with a little of the guest weren't counted."], "on HSE06": ["Our DFT code then relaxed the perfect cell and 14 of the defect's structures in HSE06, on the same lattice. The perfect cell's atoms moved by up to 0.01 Å, which gained 0.01 eV, and the defect's structures were given the same moves beforehand. The valence-band top and the gap of 5.04 eV are HSE06's by our DFT code for the crystal's own cell, whose atoms were relaxed likewise, but on a k-mesh and with its symmetry kept. That narrowed the gap by 0.04 eV.", "At each structure's end our DFT code searched for a lower electronic state, with the net spin free. The atoms were held in that search, so it can miss a state that is lower only once they have moved. For the states that count it found none more than 0.03 eV lower.", "At a charge of +2 the defect was also relaxed from the structure and spin that it has in DD-RSH-CAM, which gave the state that counts, whose gain on relaxing is from there. At a charge of −3 the defect was also relaxed from the structure and spin that it has in DD-RSH-CAM, which gave no clearly lower state that it holds tightly.", "With r²SCAN, VASP also relaxed the states that are stable or nearly so in a larger supercell, of 240 atoms whose images lie 14.4 Å apart, and corrected them likewise. That changed their energies by −0.22 eV at +4, −0.12 eV at +3, −0.36 eV at +2, −0.03 eV at +1, −0.02 eV at 0, −0.01 eV at −1, +0.02 eV at −2 and +0.04 eV at −3. HSE06 wasn't run in that cell, and its energies at those charges are given the same changes. A still larger cell might move a level by up to as much again, either way. Any other charge takes the change of the nearest one that was repeated. An exception is a charge of +2, where HSE06's energy is changed by −0.09 eV instead. There the larger cell seems to have fallen into a lower form that HSE06's cell already has, and whose gain would otherwise count twice. Relaxed in r²SCAN from HSE06's structure, and corrected likewise, the first cell too ends below its earlier energy, by at least the part that is left out.", "Counting from the valence-band top, the study from r²SCAN's energies, in HSE06's gap of 5.08 eV on r²SCAN's structure, has (+4/+3) at 0.67 eV; (+3/+2) at 1.51 eV; (+2/+1) at 2.51 eV; (+1/0) at 3.16 eV; (0/−1) at 3.50 eV; (−1/−2) at 4.39 eV; (−2/−3) at 5.00 eV.", "At a charge of +4, it has 4 N at 1.76 to 1.84 Å, where Al had 4 N at 1.85 to 1.93 Å. At a charge of +3, with one unpaired electron and 65% of the atoms' spin on one Re, it has 4 N at 1.80 to 1.91 Å, where Al had 4 N at 1.85 to 1.93 Å. At a charge of +2, with two unpaired electrons and 66% of the atoms' spin on one Re, it has 4 N at 1.83 to 1.99 Å, where Al had 4 N at 1.85 to 1.93 Å. At a charge of +1, with one unpaired electron and 71% of the atoms' spin on one Re, it has 4 N at 1.94 to 2.03 Å, where Al had 4 N at 1.85 to 1.93 Å. At a charge of 0, it has 4 N at 1.94 to 2.13 Å, where Al had 4 N at 1.85 to 1.93 Å, and lies 0.3 Å off the site.", "The defect's own relaxation in HSE06 gained 0.05 eV at +4, 0.04 eV at +3, 0.01 eV at +2, 0.05 eV at +1, 0.02 eV at 0, 0.02 eV at −1, 0.02 eV at −2, 0.03 eV at −3 and 0.02 eV at −4.", "Of that relaxation, 0.20 eV is the correction for the cell's size, mostly for the ions' polarisation beyond it. The motion and its forces are only those within the cell. By the forces that set off that motion, the phonons' mean energy is 64 meV, and so the Huang–Rhys factor is 17. That makes the band 0.63 eV wide at half its height in the cold, and 0.68 eV at 300 K. The two states' parabolas cross 0.55 eV up, which is the classical barrier to capture without light. Any error in HSE06's gap passes into these energies. Stiff modes rule the phonons' mean energy, so the Huang–Rhys factor is a lower bound. This isn't the light of a transition within Re's own d or f shells, which wasn't calculated. This hybrid's light, as it's calculated here, wasn't checked against measurement.", "Where Re has a partly filled d or f shell, its levels are less sure, since its starting structures and spins come from semilocal functionals, and a hybrid too can misplace such a shell. That near the conduction-band bottom, and at so high a charge, (−2/−3) may not lie in the gap at all, given the error of the correction for the cell's size.", "In the study in r²SCAN, the last electron at a charge of −3 is bound hardly more deeply, if at all, than one that traps itself in the perfect crystal, which gains perhaps 0.32 eV with its self-interaction avoided. So it may belong or pass to the host, and that charge may not be stable. HSE06 often makes so wide a gap too narrow, by a few tenths of an eV or, in the widest, by over 2 eV, so levels may lie further from one edge or both than is given, and one just inside the true gap may be missed."], "on DD-RSH-CAM": ["Our DFT code then relaxed the perfect cell and 14 of the defect's structures in DD-RSH-CAM, on the same lattice. The perfect cell's atoms hardly moved. The valence-band top and the gap of 5.89 eV are DD-RSH-CAM's by our DFT code for the crystal's own cell, whose atoms were relaxed likewise, but on a k-mesh and with its symmetry kept. That hardly changed the gap. DD-RSH-CAM's share of exact exchange falls from 100% at short range to 23% at long range, which is the inverse of the crystal's electronic permittivity, and is half way between at 0.3 Å.", "At each structure's end our DFT code searched for a lower electronic state, with the net spin free. The atoms were held in that search, so it can miss a state that is lower only once they have moved. For the states that count it found none more than 0.03 eV lower.", "At a charge of +2 the defect was also relaxed from the structure and spin that it has in HSE06, which gave no clearly lower state that it holds tightly.", "With r²SCAN, VASP also relaxed the states that are stable or nearly so in a larger supercell, of 240 atoms whose images lie 14.4 Å apart, and corrected them likewise. That changed their energies by −0.22 eV at +4, −0.12 eV at +3, −0.36 eV at +2, −0.03 eV at +1, −0.02 eV at 0, −0.01 eV at −1, +0.02 eV at −2 and +0.04 eV at −3. DD-RSH-CAM wasn't run in that cell, and its energies at those charges are given the same changes. A still larger cell might move a level by up to as much again, either way. Any other charge takes the change of the nearest one that was repeated. An exception is a charge of +2, where DD-RSH-CAM's energy is changed by −0.09 eV instead. There the larger cell seems to have fallen into a lower form that DD-RSH-CAM's cell already has, and whose gain would otherwise count twice. Relaxed in r²SCAN from DD-RSH-CAM's structure, and corrected likewise, the first cell too ends below its earlier energy, by at least the part that is left out.", "As the Fermi level rises through the gap, the defect's charge goes from +4 to +3, then +2, then +1, then 0, then −1, then −2, then −3. (+4/+3) lies 0.92 eV above the valence-band top and 4.97 eV below the conduction-band bottom. (+3/+2) lies 1.82 eV above the valence-band top and 4.08 eV below the conduction-band bottom. (+2/+1) lies 3.08 eV above the valence-band top and 2.81 eV below the conduction-band bottom. (+1/0) lies 3.61 eV above the valence-band top and 2.28 eV below the conduction-band bottom. (0/−1) lies 3.89 eV above the valence-band top and 2.00 eV below the conduction-band bottom. (−1/−2) lies 4.88 eV above the valence-band top and 1.02 eV below the conduction-band bottom. (−2/−3) lies 5.48 eV above the valence-band top and 0.41 eV below the conduction-band bottom.", "Counting from the valence-band top, the study from r²SCAN's energies, in HSE06's gap of 5.1 eV, has (+4/+3) at 0.67 eV; (+3/+2) at 1.51 eV; (+2/+1) at 2.51 eV; (+1/0) at 3.16 eV; (0/−1) at 3.50 eV; (−1/−2) at 4.39 eV; (−2/−3) at 5.00 eV. That puts (+4/+3) 4.41 eV, (+3/+2) 3.58 eV, (+2/+1) 2.58 eV, (+1/0) 1.92 eV, (0/−1) 1.58 eV, (−1/−2) 0.69 eV and (−2/−3) 0.08 eV below HSE06's conduction-band bottom.", "At a charge of +4, it has 4 N at 1.75 to 1.84 Å, where Al had 4 N at 1.85 to 1.93 Å. At a charge of +3, with one unpaired electron and 68% of the atoms' spin on one Re, it has 4 N at 1.79 to 1.90 Å, where Al had 4 N at 1.85 to 1.93 Å. At a charge of +2, with two unpaired electrons and 69% of the atoms' spin on one Re, it has 4 N at 1.82 to 1.99 Å, where Al had 4 N at 1.85 to 1.93 Å. At a charge of +1, with one unpaired electron and 74% of the atoms' spin on one Re, it has 4 N at 1.94 to 2.03 Å, where Al had 4 N at 1.85 to 1.93 Å. At a charge of 0, it has 4 N at 1.94 to 2.13 Å, where Al had 4 N at 1.85 to 1.93 Å, and lies 0.3 Å off the site.", "The defect's own relaxation in DD-RSH-CAM gained 0.10 eV at +4, 0.07 eV at +3, 0.41 eV at +2, 0.05 eV at +1, 0.03 eV at 0, 0.02 eV at −1, 0.02 eV at −2, 0.02 eV at −3 and 0.03 eV at −4.", "At a charge of +1 the defect can capture a hole from the valence-band top, which frees 3.08 eV. The atoms then move, by 3.1 amu^½ Å in mass-weighted distance, and give 1.21 eV to phonons, so the emission peaks at 1.88 eV. Of that relaxation, 0.33 eV is the correction for the cell's size, mostly for the ions' polarisation beyond it. The motion and its forces are only those within the cell. By the forces that set off that motion, the phonons' mean energy is 68 meV, and so the Huang–Rhys factor is 18. That makes the band 0.67 eV wide at half its height in the cold, and 0.72 eV at 300 K. The two states' parabolas cross 0.73 eV up, which is the classical barrier to capture without light. Any error in DD-RSH-CAM's gap passes into these energies. Stiff modes rule the phonons' mean energy, so the Huang–Rhys factor is a lower bound. This isn't the light of a transition within Re's own d or f shells, which wasn't calculated. This hybrid's light, as it's calculated here, wasn't checked against measurement.", "Where Re has a partly filled d or f shell, its levels are less sure, since its starting structures and spins come from semilocal functionals, and a hybrid too can misplace such a shell.", "In the study in r²SCAN, the last electron at a charge of −3 is bound hardly more deeply, if at all, than one that traps itself in the perfect crystal, which gains perhaps 0.32 eV with its self-interaction avoided. So it may belong or pass to the host, and that charge may not be stable."]}, "run_times": ["HSE06 single point, with a search for lower states, in our DFT code, 2 runs (96 atoms): 156 to 1,273 s each on 8 vCPUs (AMD EPYC, Intel Xeon).", "HSE06 relaxation, with a search for lower states, in our DFT code, 15 runs (96 atoms): 151 to 3,654 s each on 8 vCPUs (AMD EPYC, Intel Xeon).", "HSE06 band edges of the host in our DFT code (16 atoms): 18 s on 16 vCPUs (AMD EPYC).", "HSE06 relaxation of the host's own cell in our DFT code (16 atoms): 50 s on 8 vCPUs (AMD EPYC).", "HSE06 band edges of the host in our DFT code (16 atoms): 128 s on 8 vCPUs (Intel Xeon).", "DD-RSH-CAM single point, with a search for lower states, in our DFT code, 2 runs (96 atoms): 243 to 458 s each on 8 vCPUs (AMD EPYC).", "DD-RSH-CAM relaxation, with a search for lower states, in our DFT code, 15 runs (96 atoms): 151 to 4,616 s each on 8 vCPUs (AMD EPYC, Intel Xeon).", "DD-RSH-CAM band edges of the host in our DFT code (16 atoms): 27 s on 16 vCPUs (AMD EPYC).", "DD-RSH-CAM relaxation of the host's own cell in our DFT code (16 atoms): 93 s on 8 vCPUs (AMD EPYC).", "DD-RSH-CAM band edges of the host in our DFT code (16 atoms): 83 s on 8 vCPUs (AMD EPYC).", "HSE06 single point of a reference in our DFT code, 2 runs (1 to 2 atoms): 12 to 39 s each on 8 vCPUs (AMD EPYC).", "r²SCAN single point, with a search for lower states, in our DFT code, 9 runs (96 atoms): 30 to 246 s each on 8 vCPUs (AMD EPYC, Intel Xeon).", "r²SCAN single point of a reference in our DFT code, 2 runs (1 to 2 atoms): 3 to 7 s each on 8 vCPUs (AMD EPYC).", "G₀W₀ of the host in our DFT code (16 atoms): 20 s on 16 vCPUs (AMD EPYC).", "G₀W₀ of a doped supercell in our DFT code, 2 runs (96 atoms): 96 to 99 s each on 16 vCPUs (Intel Xeon)."]}